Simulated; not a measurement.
{"formula": "Hg2NbF6", "space_group": "P-31m", "property": "plasma frequency and Fermi velocity", "method": {"name": "r²SCAN+rVV10", "program": "The DFT code and BoltzTraP2 26.3.1", "known_error": "In our tests on 28 metals, its plasma frequencies missed the measured ones by 13% in the median and were mostly too high, most of all in the magnets Fe and FeSn, at 1.7 and 2.6 times the measured."}, "notes": ["BoltzTraP2 interpolated the bands from 432 irreducible k-points. The sums over the Fermi surface are at 300 K, without spin–orbit coupling. The plasma frequency is Drude's, unscreened. All electrons are taken to have one mean free path λ, which isn't calculated. Correlations that make electrons heavier are left out."], "caution": "Some of these results are doubtful; see the notes after them.", "values": {"plasma_frequency_eV": 3.09, "rms_fermi_velocity_1e5_m_per_s": 9.54, "resistivity_times_mean_free_path_1e-16_ohm_m2": 48.9, "lowest_plasma_frequency_eV": 0.1, "highest_plasma_frequency_eV": 3.79, "resistivity_times_mean_free_path_along_best_axis_1e-16_ohm_m2": 32.6, "resistivity_times_mean_free_path_along_worst_axis_1e-16_ohm_m2": null}, "structure": {"cell": {"a": 4.903, "c": 6.964}, "sites": [["Hg", "2c", "1/3", "2/3", 0], ["Nb", "1b", 0, 0, 0.5], ["F", "6k", 0.313, 0, 0.3379]], "relaxed_in": "r²SCAN+rVV10", "starting_structure": "a calculated one from the Alexandria database"}, "ground_state": {"method": "r²SCAN+rVV10", "program": "dft", "energy_above_hull_meV_per_atom": 25, "magnetic_order": "none"}, "notes_on_the_results": {"notes": ["The plasma frequency is 3.79 eV in the ab plane and 0.10 along c, with a root mean square of 3.09. On their own k-mesh, these sums have 0.065 states per eV and atom at the Fermi level.", "The resistivity times λ is 32.6 × 10⁻¹⁶ Ω m² in the ab plane and 46000 along c, with a harmonic mean of 48.9. A product of over 999 isn't given as a value, since it is only rough, and the k-mesh's noise can make it far too low.", "A plasma frequency under 0.2 eV may be mostly the k-mesh's noise.", "The remaining notes are on the crystal's structure and ground state.", "The crystal lies 25 meV per atom above another structure of this formula, one from our own calculations in space group C2/m."]}, "run_times": {"this_property": ["r²SCAN+rVV10 single point with band energies, 5 runs (9 atoms, 384 k-points): from 6 s (bands at 80 k-points) to 12 s (bands at 320 k-points) on 16 vCPUs (Intel Xeon), summing to 45 s.", "BoltzTraP2, band interpolation and Boltzmann transport, 3 runs (9 atoms, 1 band): from 3 s (80 irreducible k-points) to 5 s (432 irreducible k-points) on 4 vCPUs (AMD EPYC), summing to 12 s.", "Together these used 13 vCPU-minutes."]}}